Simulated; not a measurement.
{"property": "how strain changes a hop's barrier", "host": "rock-salt MgO", "formula": "MgO", "defect": "an interstitial Pd", "symbol": "Pd_i", "method": "Plane-wave PAW DFT, in a supercell of 160 sites with one k-point away from Γ, Gaussian smearing of 0.01 eV and no symmetry, at 0 K and without vibrations, dispersion or spin–orbit coupling. The starts are the lowest form and the highest saddle of the lowest path for long-range travel that a search with elastic bands had found in r²SCAN, without strain and with an older build. r²SCAN relaxed the atoms to 0.005 eV/Å without strain, and to 0.01 at each strain of the series. The saddle, to twice those forces, came from a minimum-mode search that tested its curvature and order once but not its ends, and was mostly followed by relaxations across that mode and our own Newton steps along it. HSE06 and PBEsol each moved the atoms again, without strain. Each method has its own lattice and elastic constants, and its cutoff's middle is 570 eV in r²SCAN, 510 eV in HSE06 and 510 eV in PBEsol. Each relaxed cell was searched for lower electronic states. A strained one starts from the unstrained structure and magnetic order, so another form may come lower under strain. Dipoles come from the stress less the perfect supercell's, averaged over the defect's own symmetry.", "known_error": "This kind missed its check against measurements. The main methods missed five measured migration volumes, all small, by 93% of their mean size on average. Only one was in a host with a gap, germanium, where r²SCAN has the right sign but over twice the size. No saddle's anisotropy was checked. A migration volume can depend on the supercell's size, mostly in oxides and Ge. In r²SCAN a larger supercell changed 13 of 77 migration volumes by over 10% and 0.5 Å³, with a median of 19% among those. Ten of them were among the 32 in oxides, and two among the five in Ge.", "definitions": "Strain and stress are positive in tension. The conventional cell's a lies along x and its b in the plane of x and y, and tensors are listed as xx, yy, zz, yz, xz and xy. The elastic dipole is minus the formation energy's slope in the strain, with the atoms' chemical potentials fixed. The relaxation volume is that energy's slope in the pressure, where 1 Å³ is 6.24 meV/GPa. It's the crystal's change of volume at a fixed number of sites. An atom's listed neighbours are only its nearest, and may leave out bonds that are over about a tenth longer. The barrier is the saddle's energy over the lowest form's, which needn't lie beside it, and leaves out the defect's formation. The migration dipole is the saddle's less the mean over the lowest form's orientations, and a positive migration volume means that pressure raises the barrier. Under biaxial strain the crystal is a film on the named plane with a free face, and under uniaxial stress a bar along the named direction with free sides, both by linear elasticity. Slopes are for the printed orientation under each equivalent plane or direction. The series takes at each sign the one that lowers the energy most, as if the defect could turn, and does so for the form and the saddle separately, so it gives the easiest copy of this hop, which needn't be enough for long-range travel. The barrier's slopes hold only while a strain splits the lowest form's orientations by less than kT.", "notes": ["This charge needn't be the stable one at a given Fermi level."], "host_crystal": {"space_group": "Fm-3m", "a_b_c_Å": {"r²SCAN": [4.204, 4.204, 4.204], "HSE06": [4.202, 4.202, 4.202], "PBEsol": [4.215, 4.215, 4.215]}, "volume_per_atom_Å3": {"r²SCAN": 9.29, "HSE06": 9.27, "PBEsol": 9.36}, "bulk_modulus_GPa": {"r²SCAN": 167, "HSE06": 167, "PBEsol": 157}, "elastic_constants_in_r²SCAN_GPa": {"C11": 310, "C12": 95, "C44": 157}, "band_gap_eV": {"r²SCAN": 5.69, "HSE06": 6.55, "PBEsol": 4.62}, "gap_under_pressure_meV_per_GPa": {"r²SCAN": 61.2, "HSE06": 64.5, "PBEsol": 61.0}}, "lowest_form": {"charge": 0, "net_spin_μB": 0, "structure_in_r²SCAN": {"point_group_within_0.1_Å": "mm2", "in_words": "One Pd lies between the sites, with 2 O at 1.97 Å, 2 Mg at 2.15 Å, 2 Mg at 2.47 Å and 2 Mg at 2.72 Å. The host's other largest moves are Mg by 0.65 Å, Mg by 0.65 Å, O by 0.47 Å and O by 0.47 Å.", "nearest_atoms_Å": ["Pd 0.00 0.00 0.00", "O 0.22 1.39 -1.38", "O 0.22 -1.39 1.38", "Mg 0.42 1.49 1.49", "Mg 0.43 -1.49 -1.49", "Mg -1.91 1.11 -1.11", "Mg -1.91 -1.11 1.11", "Mg 2.26 -1.06 1.07", "Mg 2.26 1.07 -1.06"]}, "Bader_charges_and_volumes_in_r²SCAN": "Pd -0.40 e and 16.3 Å³; the perfect host's Mg +1.74 e and 4.4 Å³; the perfect host's O -1.74 e and 14.1 Å³", "elastic_dipole_eV": {"r²SCAN": [22.3, 39.9, 39.9, 4.5, 0.0, 0.0], "HSE06": [22.5, 39.5, 39.5, 4.4, 0.0, 0.0], "PBEsol": [21.2, 37.6, 37.6, 4.9, 0.0, 0.0]}, "relaxation_volume_Å3": {"r²SCAN": 32.7, "HSE06": 32.5, "PBEsol": 32.7}}, "saddle": {"charge": 0, "net_spin_μB": 0, "structure_in_r²SCAN": {"point_group_within_0.1_Å": "m", "in_words": "One Pd lies between the sites, with 1 O at 2.00 Å, 4 Mg at 2.15 to 2.41 Å and 2 O at 2.17 Å. One Mg has 3 O at 1.86 to 1.89 Å, 1 Pd at 2.15 Å and 3 Mg at 2.56 to 2.58 Å, and lies 0.75 Å from a site of Mg, which in the perfect crystal has 6 neighbours at a mean 2.10 Å. The host's other largest moves are O by 0.55 Å, Mg by 0.35 Å, Mg by 0.35 Å and O by 0.31 Å.", "nearest_atoms_Å": ["Mg 0.55 -0.55 -0.74", "Pd -0.55 0.55 0.74", "O 0.17 -0.17 -2.53", "O 0.18 -2.36 -0.34", "O 2.36 -0.18 -0.33", "O 0.40 -0.40 2.23", "O -2.20 -0.18 -0.47", "O 0.18 2.20 -0.46", "Mg -2.21 -0.26 2.04", "Mg 0.26 2.21 2.04", "Mg -2.06 2.06 -0.36", "Mg 0.12 -2.35 -2.50", "Mg 2.35 -0.11 -2.50", "Mg 2.34 -2.34 -0.25"]}, "Bader_charges_and_volumes_in_r²SCAN": "Pd -0.40 e and 16.3 Å³; Mg +1.67 e and 4.3 Å³", "elastic_dipole_eV": {"r²SCAN": [32.7, 32.7, 38.5, 0.8, -0.8, -2.0], "HSE06": [32.6, 32.6, 37.8, 0.8, -0.8, -1.8], "PBEsol": [30.6, 30.6, 36.3, 1.1, -1.1, -1.9]}, "relaxation_volume_Å3": {"r²SCAN": 33.3, "HSE06": 33.0, "PBEsol": 33.1}}, "hop": {"largest_moves_between_its_ends": "Pd by (0.8, 0.8, 0.0) Å", "barrier_eV": {"r²SCAN": 0.38, "HSE06": 0.33, "PBEsol": 0.39}, "migration_dipole_eV": {"r²SCAN": [-1.4, -1.4, 4.4, 0.8, -0.8, -2.0], "HSE06": [-1.2, -1.2, 4.0, 0.8, -0.8, -1.8], "PBEsol": [-1.5, -1.5, 4.2, 1.1, -1.1, -1.9]}, "migration_volume_Å3": {"r²SCAN": 0.5, "HSE06": 0.5, "PBEsol": 0.4}, "slopes_of_the_barrier": {"meV_per_%_of_biaxial_strain": {"(0 0 1)": {"r²SCAN": 55, "HSE06": 50, "PBEsol": 56}, "(0 1 0), (1 0 0)": {"r²SCAN": -39, "HSE06": -36, "PBEsol": -36}}, "meV_per_%_of_strain_under_uniaxial_stress": {"[1 1 0]": {"r²SCAN": 47, "HSE06": 42, "PBEsol": 46}, "[1 -1 0]": {"r²SCAN": 5, "HSE06": 5, "PBEsol": 6}, "[1 0 -1], [0 1 1]": {"r²SCAN": -27, "HSE06": -25, "PBEsol": -29}, "[1 0 1], [0 1 -1]": {"r²SCAN": -10, "HSE06": -9, "PBEsol": -5}}}, "classical_rates_with_an_assumed_prefactor_of_1e13_per_s": {"at_400_°C": {"log10_of_hops_per_s": {"r²SCAN": 10.2, "HSE06": 10.5, "PBEsol": 10.1}, "factor_at_1_GPa_of_pressure": {"r²SCAN": 0.94, "HSE06": 0.95, "PBEsol": 0.96}, "range_of_the_methods_in_decades": 0.4}}}, "agreement_of_the_methods": "Each of the defect's volumes and slopes has 3 methods. Of the 8 that aren't close to zero, they agree on every sign, and their range is a median 10% of the largest size.", "series_in_r²SCAN": {"hydrostatic_pressure": {"volume_change_%": [-1.5, 0.0, 1.5], "pressure_GPa": [2.58, 0.0, -2.42], "lowest_form": {"change_in_formation_energy_meV": [519, 0, -502], "mean_distance_from_Pd_to_its_2_nearest_O_Å": [1.96, 1.967, 1.974]}, "saddle": {"change_in_formation_energy_meV": [527, 0, -511], "mean_distance_from_Pd_to_its_3_nearest_O_Å": [2.105, 2.117, 2.129]}, "barrier_eV": [0.384, 0.376, 0.367]}, "biaxial_strain_on_(0 0 1)_unless_another_is_named": {"strain_%": [-2.0, -1.0, 0.0, 1.0, 2.0], "stress_GPa": [-7.88, -3.7, 0.0, 3.26, 6.12], "volume_change_per_unit_strain": 1.39, "lowest_form": {"plane": ["(0 0 1)", "(0 0 1)", null, "(1 0 0)", "(1 0 0)"], "change_in_formation_energy_meV": [620, 348, 0, -665, -1315], "mean_distance_from_Pd_to_its_2_nearest_O_Å": [1.958, 1.962, 1.967, 1.976, 1.99]}, "saddle": {"plane": ["(0 0 1)", "(0 0 1)", null, "(0 1 0)", "(0 1 0)"], "change_in_formation_energy_meV": [600, 360, 0, -538, -1131], "mean_distance_from_Pd_to_its_3_nearest_O_Å": [2.103, 2.107, 2.117, 2.131, 2.158]}, "barrier_eV": [0.355, 0.389, 0.376, 0.503, 0.56]}, "uniaxial_stress_along_[1 1 0]_unless_another_is_named": {"strain_%": [-1.0, 0.0, 1.0], "stress_GPa": [-3.4, 0.0, 3.19], "volume_change_per_unit_strain": 0.66, "lowest_form": {"direction": ["[1 1 0]", null, "[0 1 1]"], "change_in_formation_energy_meV": [172, 0, -369], "mean_distance_from_Pd_to_its_2_nearest_O_Å": [1.965, 1.967, 1.966]}, "saddle": {"direction": ["[1 1 0]", null, "[1 0 -1]"], "change_in_formation_energy_meV": [162, 0, -257], "mean_distance_from_Pd_to_its_3_nearest_O_Å": [2.108, 2.117, 2.12]}, "barrier_eV": [0.365, 0.376, 0.488]}}, "run_times": ["r²SCAN relaxation and search for lower states of the perfect supercell, in the DFT code (160 atoms): 104 s on 8 vCPUs (AMD EPYC).", "r²SCAN relaxation and search for lower states, in the DFT code (161 atoms): 234 s on 8 vCPUs (AMD EPYC).", "r²SCAN relaxations and searches for lower states under strain of the perfect supercell, in the DFT code, 7 runs (160 atoms): 140 to 324 s each on 8 vCPUs (AMD EPYC).", "r²SCAN relaxations and searches for lower states under strain, in the DFT code (161 atoms): 1,840 s on 8 vCPUs (AMD EPYC 9755).", "r²SCAN saddle search and search for lower states, in the DFT code (161 atoms): 809 s on 8 vCPUs (AMD EPYC).", "r²SCAN saddle searches and searches for lower states under strain, in the DFT code (161 atoms): 6,112 s on 8 vCPUs (Intel Xeon).", "HSE06 relaxation and search for lower states of the perfect supercell, in the DFT code (160 atoms): 27 s on one H100.", "HSE06 relaxation and search for lower states, in the DFT code (161 atoms): 27 s on one H100.", "HSE06 saddle search and search for lower states, in the DFT code (161 atoms): 29 s on one H100.", "PBEsol relaxation and search for lower states of the perfect supercell, in the DFT code (160 atoms): 60 s on 8 vCPUs (AMD EPYC).", "PBEsol relaxation and search for lower states, in the DFT code (161 atoms): 103 s on 8 vCPUs (AMD EPYC 9755).", "PBEsol saddle search and search for lower states, in the DFT code (161 atoms): 140 s on 8 vCPUs (AMD EPYC 9755)."]}